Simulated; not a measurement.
{"formula": "Ba2Mg(BO3)2", "space_group": "R-3m", "property": "point defect", "of": {"defect": "interstitial H"}, "method": {"name": "r²SCAN supercell at one k-point, searched from several starting structures in PBEsol, relaxed in VASP, given its energies by single points in our DFT code, corrected for its size, and set against HSE06's band edges", "program": "VASP 6.6.1 for the supercells' structures, with our DFT code for their energies, our DFT code for the band edges and the permittivity, and pydefect 0.10.1 for the correction", "known_error": "Hydrogen's levels were 0.07 eV from measured ones on average in eight semiconductors, though in wide gaps it came out deep where a shallow state is also seen; formation energies were 0.5 eV off for Schottky and Frenkel pairs, nearly all in halides, and a like calculation of neutral oxygen vacancies was 0.8 eV off. All those tests but the oxygen vacancies' had VASP's energies for the supercells, and not our DFT code's. The cells weren't relaxed again in our DFT code, which would usually change the energies only slightly."}, "notes": ["Charges from +1 to −1 were calculated, in a supercell of 66 atoms whose images lie 9.9 Å apart. There, at one mean-value k-point, away from Γ, VASP relaxed ten defect structures with PBEsol, and then, with r²SCAN, the best at each charge that the defect held. A relaxation stops, often at its first step in the second functional, once it is predicted to gain under 4 meV more in the first or 8 meV in the second, and that gain is counted. One that runs out of steps may have up to 50 meV left. The size correction (after Kumagai and Oba) uses a static permittivity of 10.7 to 12.5 by axis.", "Only its likeliest places were calculated, so a lower one may have been missed. Only the nearest neighbours are listed, so longer bonds may be left out. HSE06 often makes so wide a gap too narrow, by a few tenths of an eV or, in the widest, by over 2 eV, so levels may lie further from one edge or both than is given, and one just inside the true gap may be missed. The edges' error also passes into the formation energies of charged states, and of those with a shallow or localised carrier.", "The remaining notes are on the crystal's structure and ground state.", "The gap in r²SCAN is typically 20 to 30% too narrow, by our tests."], "structure": {"cell": {"a": 5.352, "c": 16.563}, "sites": [["Ba", "6c", 0, 0, 0.2238], ["Mg", "3a", 0, 0, 0], ["B", "6c", 0, 0, 0.4101], ["O", "18h", 0.1495, 0.8505, 0.5908]], "relaxed_in": "r²SCAN", "starting_structure": "a measured one from the Crystallography Open Database"}, "values": {"host_band_gap_eV": 6.61, "stable_charges": [1, -1], "transition_levels": [{"charges": "+1/-1", "above_valence_band_eV": 3.46, "below_conduction_band_eV": 3.15}], "formation_energy_with_fermi_level_at_valence_band_top_eV": {"+1": -1.2, "-1": 5.71}, "formation_energy_with_fermi_level_in_mid_gap_eV": 2.1, "growth_for_these_energies": {"favours_the_defect": "most", "chemical_potentials_from_elements_at_0_K_eV": {"H": -0.71}, "in_equilibrium_with": ["H₂ gas at 1000 K and 1 bar"]}}, "ground_state": {"method": "r²SCAN", "program": "our DFT code", "energy_above_hull_meV_per_atom": 0, "magnetic_order": "none"}, "notes_on_the_results": {"notes": ["Aligned by the mean electrostatic potential, HSE06's valence-band top lies 0.86 eV below r²SCAN's, and its conduction-band bottom 0.24 eV above r²SCAN's, whose gap is 5.50 eV with the supercell's settings. Unless it is said below, a deep level stays put while those edges move, so its depth changes by that edge's shift.", "The formation energies and levels are from single points in our DFT code with r²SCAN, at the same k-point, on the structures that VASP relaxed: the perfect cell's and the defect's at charges of +1, 0 and −1. The elements' energies are our DFT code's too, as the chemical potentials are. The structures, the spins and the orbitals that decide which states count are VASP's. So are r²SCAN's own gap and band edges above.", "The level (+1/−1) takes more than one electron at once (negative U), and there the charge 0 lies 1.32 eV higher.", "At a charge of +1, it has 1 O at 1.06 Å. At a charge of −1, it has 2 B at 1.34 Å.", "With the Fermi level at the valence-band top, the formation energy is 3.57 eV at a charge of 0. By these runs that charge is never stable.", "H₂ is taken as no richer than at 1000 K and 1 bar, and all else is at 0 K. Steam and hydrogen's other gaseous compounds are counted only as solids at 0 K, so in a crystal that hydrogen reduces easily the true formation energy is higher. With the Fermi level less than 1.20 eV above the valence-band top, or less than 0.90 eV below the conduction-band bottom, its energy is below zero, so it would form until it had pushed the Fermi level back."]}, "run_times": {"this_property": ["Our DFT code, r²SCAN single point (11 atoms, 108 k-points): 3 s on 4 vCPUs (AMD EPYC 9R45).", "Our DFT code, HSE06 single point with band energies (11 atoms, 50 k-points, bands at 1 k-point): 16 s on 16 vCPUs (AMD EPYC).", "Our DFT code, r²SCAN single point with band energies (11 atoms, 196 k-points, bands at 4 k-points): 7 s on 4 vCPUs (AMD EPYC).", "Our DFT code, r²SCAN DFPT Γ-point phonons, permittivity and Born charges with their ground state (11 atoms, 108 k-points, further k-points of its own for the field's response): 48 s on 4 vCPUs (Intel Xeon 6975P-C).", "pydefect, finite-size charge corrections, 11 runs: 2 to 3 s each on 4 vCPUs, summing to 24 s.", "Our DFT code, r²SCAN single point, 4 runs (1 k-point): from 15 s (66 atoms) to 31 s (67 atoms, spin-polarised) on 4 vCPUs, summing to 85 s.", "Its runs, timed or not, include those on the perfect crystal, and any on an element, but not those behind its hull of competing phases."]}}